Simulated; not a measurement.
{"formula": "Sn2P2O7", "space_group": "P-1", "property": "effective masses", "method": {"name": "r²SCAN without spin–orbit coupling or phonons, as the bare bands' conductivity masses, averaged over each edge's carriers at 300 K", "program": "The DFT code and BoltzTraP2 26.3.1", "known_error": "In our tests against HSE06 with spin–orbit coupling, r²SCAN's mean masses were 8% off for the electrons of 12 semiconductors and 13% off for the holes of nine, which were mostly too light."}, "notes": ["A carrier's mass is the harmonic mean over directions.", "The distance to the next band is the least at one k-point, among the states within 0.1 eV of the edge.", "Spin–orbit coupling on its heavy atoms can change the masses markedly.", "Coordinates of k are in the reciprocal axes of the conventional cell.", "The remaining notes are on the crystal's structure and ground state.", "A crystal with this formula and space group has been made, but this one began from another, predicted structure, and needn't have the same arrangement of atoms.", "The gap in r²SCAN is typically 20 to 30% too narrow, by our tests."], "caution": "The crystal's structure or ground state is in some doubt; see the notes after the results.", "structure": {"cell": {"a": 7.139, "b": 6.998, "c": 14.286, "alpha": 79.89, "beta": 107.61, "gamma": 89.55}, "sites": [["Sn", "2i", 0.1747, 0.267, 0.1144], ["Sn", "2i", 0.1971, 0.6881, 0.3638], ["Sn", "2i", 0.2804, 0.3189, 0.8486], ["Sn", "2i", 0.3737, 0.8551, 0.6286], ["P", "2i", 0.2319, 0.797, 0.0604], ["P", "2i", 0.1387, 0.2074, 0.4366], ["P", "2i", 0.3107, 0.41, 0.5979], ["P", "2i", 0.3846, 0.7861, 0.8915], ["O", "2i", 0.0559, 0.6736, 0.0274], ["O", "2i", -0.0677, 0.1521, 0.3911], ["O", "2i", 0.2557, 0.4518, 0.6858], ["O", "2i", 0.1767, 0.9654, 0.1017], ["O", "2i", 0.1377, 0.2908, 0.5372], ["O", "2i", 0.2898, 0.8886, 0.962], ["O", "2i", 0.2598, 0.6176, 0.8642], ["O", "2i", 0.2089, 0.3732, 0.3738], ["O", "2i", 0.3108, 0.6052, 0.5274], ["O", "2i", 0.4082, 0.6664, 0.1307], ["O", "2i", 0.2837, 0.0296, 0.4728], ["O", "2i", 0.4033, 0.2857, 0.0409], ["O", "2i", 0.4998, 0.2842, 0.6235], ["O", "2i", 0.3813, 0.9432, 0.8048]], "relaxed_in": "r²SCAN", "starting_structure": "a calculated one from the Materials Project"}, "values": {"electron_mass_mₑ": 1.1, "electron_masses_by_direction_mₑ": {"at 17° from [110]": 0.79, "at 26° from the normal to the bc plane": 0.94, "at 6° from c": 2.6}, "electron_density_of_states_mass_mₑ": 1.7, "effective_density_of_conduction_states_at_300_K_per_cm3": 5.5e+19, "conduction_bottom_at": "near k = (−0.48, 0.4, 0.2)", "distance_to_the_next_conduction_band_eV": 0.01, "hole_mass_mₑ": 2.0, "hole_masses_by_direction_mₑ": {"at 14° from the normal to the ab plane": 1.2, "at 6° from the normal to the ac plane": 2.6, "at 12° from a": 3.7}, "hole_density_of_states_mass_mₑ": 2.0, "effective_density_of_valence_states_at_300_K_per_cm3": 7.3e+19, "valence_top_at": "zone-boundary point k = (0, 0.5, 0)", "distance_to_the_next_valence_band_eV": 0.13}, "ground_state": {"method": "r²SCAN", "program": "dft", "energy_above_hull_meV_per_atom": 25, "magnetic_order": "none"}, "notes_on_the_results": {"notes": ["The remaining notes are on the crystal's structure and ground state.", "The crystal's relaxation moved far from the starting structure.", "The crystal lies 25 meV per atom above another structure of this formula, a measured one (COD 4000542) in space group P-1 too but with its atoms arranged differently."]}, "run_times": {"this_property": ["r²SCAN single point with band energies, 7 runs (44 atoms, 18 k-points): from 23 s (bands at 1 k-point) to 2.8 min (bands at 266 k-points) on 16 vCPUs, summing to 11 min.", "BoltzTraP2, band interpolation and Boltzmann transport (44 atoms, 7 bands, 599 irreducible k-points): 31 s on 4 vCPUs (AMD EPYC).", "Together these used 3.0 vCPU-hours."]}}